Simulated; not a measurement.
{"formula": "CaBi2O4", "space_group": "Imma", "property": "phonon spectrum", "method": {"name": "harmonic phonons by finite displacements in r²SCAN", "program": "Our DFT code for the forces and phonopy 4.13 for the dynamical matrices, with our own scripts for the force constants, their interpolation and the sums", "known_error": "In our tests of r²SCAN, 11 of 136 crystals with a measured structure had an imaginary mode, and in 7 crystals whose lowest mode was at 20i to 73i cm⁻¹, VASP's lay within 9 cm⁻¹ of it. Those tests had phonopy's usual interpolation, and not this one, which hasn't been tested against measurement. It's least sure for the softest sound waves, which it can make too stiff or too soft, above all in layers, chains or molecules."}, "notes": ["The force constants are from frozen waves at 5 distinct wavevectors, on a superlattice that is at least 13 Å across.", "The LO–TO splitting is from Born charges and ε∞ found by perturbation theory in our DFT code with r²SCAN.", "The zone's boundary is listed only where a wave doubles the cell.", "A negative frequency is an imaginary one.", "Wavevectors q are in the reciprocal axes of the conventional cell.", "The vibrations are calculated without spin–orbit coupling, which can shift them with such heavy atoms.", "The remaining notes are on the crystal's structure and ground state.", "The gap in r²SCAN is typically 20 to 30% too narrow, by our tests.", "With spin–orbit coupling a gap in r²SCAN is usually too narrow, so it needn't be nearer the real one than the gap without."], "caution": "Some of these results are doubtful; see the notes after them.", "values": {"has_imaginary_modes": true, "most_imaginary_frequency_cm-1": -171, "most_imaginary_at": "Γ", "highest_frequency_cm-1": 529, "optical_frequencies_at_gamma_cm-1": [-171, -75, -41, 60, 64, 74, 84, 89, 95, 99, 103, 136, 147, 153, 166, 201, 205, 241, 242, 244, 263, 271, 272, 280, 285, 286, 288, 292, 297, 308, 322, 323, 346, 349, 372, 389, 420, 463, 529], "frequencies_at_zone_boundary_cm-1": {"q = (0, 0, 1)": [-161, -62, -37, 37, 43, 57, 58, 77, 83, 97, 99, 99, 122, 133, 140, 157, 170, 173, 187, 214, 217, 219, 225, 226, 243, 263, 266, 292, 293, 301, 303, 305, 308, 310, 328, 336, 367, 416, 435, 490, 492, 523], "q = (0, 1/2, 1/2)": [-133, -124, -58, -10, 47, 62, 65, 71, 75, 85, 97, 104, 104, 109, 110, 156, 167, 193, 195, 205, 216, 224, 248, 248, 255, 266, 267, 274, 285, 291, 292, 296, 312, 313, 340, 348, 388, 392, 430, 482, 517, 518], "q = (1/2, 1/2, 0)": [-71, -71, 40, 40, 83, 83, 89, 89, 91, 91, 95, 95, 111, 111, 150, 150, 178, 178, 200, 200, 215, 215, 232, 232, 260, 260, 272, 272, 275, 275, 295, 295, 308, 308, 336, 336, 398, 398, 466, 466, 503, 503], "q = (1/2, 0, 1/2)": [-57, -56, -39, -12, 58, 65, 66, 81, 85, 102, 104, 106, 117, 123, 133, 136, 144, 166, 190, 197, 210, 219, 227, 243, 253, 265, 274, 275, 286, 290, 298, 310, 330, 331, 337, 354, 368, 402, 439, 471, 501, 514]}, "dispersion_cm-1": {"(ζ, 0, 0)": {"ζ = 0": [-169, -75, -41, 0, 0, 0, 64, 64, 82, 84, 89, 95, 99, 103, 136, 147, 166, 193, 201, 205, 241, 244, 246, 263, 271, 272, 280, 285, 286, 288, 292, 308, 322, 323, 346, 349, 372, 389, 420, 463, 500, 529], "ζ = 1/2*": [-47, -42, 31, 38, 56, 75, 78, 82, 83, 100, 114, 114, 115, 116, 139, 143, 152, 156, 182, 198, 211, 219, 234, 238, 259, 262, 272, 278, 283, 286, 297, 323, 323, 324, 336, 347, 367, 399, 444, 480, 490, 510], "ζ = 1": [-161, -62, -37, 37, 43, 57, 58, 77, 83, 97, 99, 99, 122, 133, 140, 157, 170, 173, 187, 214, 217, 219, 225, 226, 243, 263, 266, 292, 293, 301, 303, 305, 308, 310, 328, 336, 367, 416, 435, 490, 492, 523]}, "(0, ζ, 0)": {"ζ = 0": [-171, -75, -41, 0, 0, 0, 60, 74, 84, 89, 95, 96, 99, 110, 136, 147, 153, 196, 201, 205, 242, 244, 249, 263, 271, 280, 285, 286, 286, 292, 297, 308, 322, 323, 346, 349, 372, 389, 420, 463, 503, 529], "ζ = 1/2*": [-133, -98, -87, 49, 61, 61, 67, 78, 81, 89, 94, 97, 109, 110, 111, 154, 190, 196, 212, 213, 218, 229, 229, 248, 263, 270, 271, 272, 289, 292, 293, 294, 298, 311, 326, 328, 383, 404, 429, 488, 500, 528], "ζ = 1": [-161, -62, -37, 37, 43, 57, 58, 77, 83, 97, 99, 99, 122, 133, 140, 157, 170, 173, 187, 214, 217, 219, 225, 226, 243, 263, 266, 292, 293, 301, 303, 305, 308, 310, 328, 336, 367, 416, 435, 490, 492, 523]}, "(0, 0, ζ)": {"ζ = 0": [-171, -41, 0, 0, 0, 26, 60, 64, 74, 84, 89, 95, 99, 103, 138, 153, 161, 166, 201, 224, 241, 242, 244, 263, 272, 279, 280, 285, 288, 292, 297, 305, 308, 323, 346, 349, 372, 389, 420, 449, 522, 529], "ζ = 1/2*": [-77, -53, -31, 22, 50, 53, 63, 69, 82, 83, 92, 99, 100, 106, 116, 122, 159, 165, 195, 215, 231, 231, 242, 246, 255, 263, 272, 290, 291, 292, 296, 307, 309, 324, 335, 338, 371, 404, 426, 453, 522, 528], "ζ = 1": [-161, -62, -37, 37, 43, 57, 58, 77, 83, 97, 99, 99, 122, 133, 140, 157, 170, 173, 187, 214, 217, 219, 225, 226, 243, 263, 266, 292, 293, 301, 303, 305, 308, 310, 328, 336, 367, 416, 435, 490, 492, 523]}}, "density_of_states": {"bin_width_cm-1": 40, "percent_of_modes": [2, 9, 14, 8, 6, 10, 11, 14, 6, 4, 3, 3, 4, 1], "percent_imaginary": 6.4}, "mean_frequency_cm-1": null, "zero_point_energy_meV_per_atom": null, "vibrational_entropy_J_per_K_mol_atoms": null, "isochoric_heat_capacity_J_per_K_mol_atoms": null}, "structure": {"cell": {"a": 6.867, "b": 7.062, "c": 9.791}, "sites": [["Ca", "4a", 0, 0, 0], ["Bi", "4c", 0.25, 0.25, 0.25], ["Bi", "4e", 0, 0.25, 0.6255], ["O", "8h", 0, 0.0168, 0.241], ["O", "8i", 0.2365, 0.25, 0.0076]], "relaxed_in": "r²SCAN", "starting_structure": "a calculated one from the Alexandria database"}, "ground_state": {"method": "r²SCAN", "program": "our DFT code", "energy_above_hull_meV_per_atom": 119, "magnetic_order": "none"}, "notes_on_the_results": {"notes": ["For the interpolation, each force constant, apart from the dipoles' part, which is summed by Ewald's method, is shared among its pair's periodic images, with weights that fall as the seventh power of their distance, and the shares are then adjusted to meet Born and Huang's conditions of rotational invariance and zero stress. That leaves the modes at the superlattice's own wavevectors as they were calculated.", "There are imaginary modes at 5 of the 5 wavevectors that were calculated. The lowest calculated mode is 171i cm⁻¹ at Γ. It has 96% of its kinetic energy on O. O moves furthest. So the crystal would distort at 0 K, unless zero-point motion prevents it. Heat can make such a structure stable, which harmonic phonons can't show.", "The optical frequencies at Γ are without the shift of the longitudinal modes, which takes none above the highest.", "The sums over the modes don't count as values, since they need every mode to be real. With every imaginary mode, which is 6.4% of all, taken as a real one of the same size, the sums over the zone give a mean frequency of 222 cm⁻¹, a zero-point energy of 41.2 meV per atom, and at 298 K an entropy of 30.4 and a heat capacity of 22.2 J/(K·mol of atoms). The lowest gap in the spectrum runs from 354 to 367 cm⁻¹.", "The dispersion's lines are in the reciprocal axes of the conventional cell, and run from Γ up to the wave that doubles the primitive cell. A point with * is interpolated, which is least sure for the lowest branches, and can make a real mode imaginary, or an imaginary one real. At ζ = 0 the longitudinal modes have their shift for that direction.", "The remaining notes are on the crystal's structure and ground state.", "The crystal lies 119 meV per atom above another structure of this formula, one from the Materials Project in space group C2/c."]}, "run_times": {"this_property": ["Our DFT code, r²SCAN single point (14 atoms, 128 k-points): 23 s on 4 vCPUs (Intel Xeon).", "Our DFT code, r²SCAN single point, 64 runs: from 7 s (14 atoms, 128 k-points) to 91 s (28 atoms, 64 k-points) on 16 vCPUs, summing to 35 min.", "Our DFT code, r²SCAN DFPT permittivity and Born charges with their ground state (14 atoms, 4×4×4 k-mesh, further k-points of its own for the field's response): 24 s on 16 vCPUs (Intel Xeon).", "phonopy, phonon spectrum and thermal properties from given force constants (14 atoms): 9 s on 4 vCPUs (Intel Xeon).", "phonopy, phonon spectrum and thermal properties from given force constants (14 atoms): 26 s on 1 vCPU (Intel Xeon).", "phonopy, phonon density of states from given force constants (14 atoms): 8 s on 1 vCPU (Intel Xeon).", "phonopy, phonon dispersion from given force constants (14 atoms): 1 s on 1 vCPU (Intel Xeon).", "Together these used 9.4 vCPU-hours."]}}